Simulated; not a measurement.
{"formula": "SrMn7N10", "space_group": "Pc", "property": "orbital make-up of the electronic states", "method": {"name": "r²SCAN, with Löwdin's projections of the states", "program": "our DFT code", "known_error": "In our tests on 61 crystals, our DFT code and VASP agreed within 0.05 eV on a centre and 1 point on a share nine times in ten, but another choice of orbitals often changes a share by 10 to 60% of itself, and typically moves a centre by 0.1 eV, or by 0.3 for an early metal's d and 0.7 for a metal's p."}, "notes": ["Our DFT code projects the states on free atoms' orbitals, made orthogonal by Löwdin's method, and our own script averages over energy, so counts and shares are approximate.", "A shell's centre is the mean energy of the middle 80% of its filled states, over all its element's atoms, and its marks are the means around their 10% and 90% points. Its count includes its share of the bonds, so a formally empty shell has one too.", "What a shell has below the lowest energy that is counted, as in the 2s bands of N, O and F, is left out, so its count can be short.", "Energies are from the Fermi level, and states are counted down to −12 eV. A shell may have gaps between its marks, so its centre is a mean and needn't be a level. Weight in a distant band can pull a mark far out, and the centre too.", "Densities of states are of both spins, and are converged to about 5%, except beside narrow peaks and in dips. Those at the Fermi level are averaged over about 0.1 eV, so beside a steep edge they take in its tail.", "The rest of the states lies in shells that aren't named, such as most elements' outer s, or in no orbital, as between the atoms. Most metals' empty p shells aren't projected on, so their neighbours' counts and shares take in part of that weight.", "The empty d shell of Sr is projected on for the shares, and not for the counts.", "The d shell of Sr is wide enough to take in part of the neighbours' states, so its weight at the Fermi level can be too high.", "The remaining notes are on the crystal's structure and ground state.", "r²SCAN can give a metal moments that are too large, or that the real one lacks, and can choose the wrong order."], "caution": "The crystal's structure or ground state is in some doubt; see the notes after the results.", "values": {"filled_shells": {"Mn 3d": {"electrons_per_atom": 5.1, "centre_eV": -3.89, "lower_mark_eV": -6.3, "upper_mark_eV": -1.0}, "N 2p": {"electrons_per_atom": 4.2, "centre_eV": -4.56, "lower_mark_eV": -6.3, "upper_mark_eV": -1.7}}, "states_at_the_fermi_level_per_eV_per_atom": 0.17, "mean_states_per_eV_per_atom_in_ranges_from_the_fermi_level": {"−1.5 to 0 eV": 0.38, "−0.3 to 0 eV": 0.25, "0 to 0.3 eV": 0.38, "0 to 1.5 eV": 0.64}, "shares_at_the_fermi_level_percent": {"Mn 3d": 63, "N 2p": 30, "Sr 4d": 1, "the rest": 7}, "states_at_the_fermi_level_per_eV_per_atom_of_its_element": {"Sr 4d": 0.023, "Mn 3d": 0.27, "N 2p": 0.09}}, "structure": {"cell": {"a": 6.961, "b": 7.216, "c": 10.148, "beta": 108.04}, "sites": [["Sr", "2a", -0.0321, 0.0084, -0.0512], ["Mn", "2a", 0.0484, 0.3753, 0.2957], ["Mn", "2a", 0.2219, 0.3682, 0.6209], ["Mn", "2a", 0.3609, -0.0234, 0.7838], ["Mn", "2a", 0.4081, 0.3689, 0.934], ["Mn", "2a", 0.5398, 0.0269, 0.5994], ["Mn", "2a", 0.6001, 0.3637, 0.2368], ["Mn", "2a", 0.796, 0.3855, 0.5443], ["N", "2a", -0.004, 0.3547, 0.4637], ["N", "2a", 0.144, 0.1589, 0.2674], ["N", "2a", 0.1746, 0.4055, 0.7882], ["N", "2a", 0.3237, 0.1337, 0.6317], ["N", "2a", 0.3745, 0.444, 0.099], ["N", "2a", 0.4394, 0.1096, 0.9477], ["N", "2a", 0.6012, 0.11, 0.258], ["N", "2a", 0.5959, 0.525, 0.8991], ["N", "2a", 0.7398, 0.1629, 0.5941], ["N", "2a", 0.8041, 0.4297, 0.1691]], "relaxed_in": "r²SCAN", "starting_structure": "a calculated one from the Materials Project"}, "ground_state": {"method": "r²SCAN", "program": "our DFT code", "energy_above_hull_meV_per_atom": 276, "magnetic_order": "antiferromagnetic"}, "notes_on_the_results": {"notes": ["Within 1.5 eV of the Fermi level the density of states, per eV and atom and averaged over about 0.1 eV, is highest (0.82) at +1.45 eV. Within 1.5 eV of the Fermi level it is lowest (0.17) at the Fermi level.", "The remaining notes are on the crystal's structure and ground state.", "The crystal's relaxation moved far from the starting structure.", "The ground state's bands, in r²SCAN, touch or overlap only slightly, and that functional can close a real gap."]}, "run_times": {"this_property": ["Our DFT code, r²SCAN single point with density of states, 2 runs (72 atoms, 4×4×4 k-mesh, 7×7×7 k-mesh for the density of states, spin-polarised): 77 min to 1.7 h each on 16 vCPUs (Intel Xeon).", "Of these, the runs added for the analysis of the shells (methods run: r²SCAN) used 21 vCPU-hours.", "Of these, the runs added for the analysis of the Fermi level (methods run: r²SCAN) used 28 vCPU-hours.", "A calculation may also rest on runs that weren't added for it."]}}